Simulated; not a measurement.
{"series": "The ions of ZrH₂₋ₙFₙ, in the gas", "what_changes": "the number of H ligands that F replaces, n", "about": "These values are gathered from the members' own records, and the series may have further members that aren't given here. A pair of members is compared in the methods that have both. The methods disagree on it if two put it in opposite orders, each by more than any stated margin, and it's otherwise too close to tell if one is within that margin. Signs are counted likewise. A percentage is null where the mean size is within the margin. Agreement between methods doesn't show that they're right.", "quantities": [{"quantity": "the vertical ionisation energy, in eV", "methods_and_checks": ["Single points in PySCF, in a triple-zeta basis with diffuse functions (quadruple zeta for CCSD(T)), on ωB97X-D3(BJ) structures, with a shared spin–orbit shift and, unless the value is vertical, zero-point energy. A member may never have been made. The check that follows covers only the members that are marked as within it. On 24 measured vertical ionisation energies of transition metals' compounds (d⁰ and d¹⁰ halides and oxides, metallocenes and two carbonyls), ωB97M-V is off by a mean of 0.22 eV (2.3%), which passes the limit of 5% that was set beforehand, as do its trends."], "members": [{"member": "ZrH2", "ωB97M-V": 6.93, "PBE0-D3(BJ)": 7.09, "r²SCAN-D4": 7.21, "B2GP-PLYP-D3(BJ)": 7.02, "CCSD(T)": 7.02}, {"member": "ZrHF", "ωB97M-V": 7.04, "PBE0-D3(BJ)": 7.2, "r²SCAN-D4": 7.26, "B2GP-PLYP-D3(BJ)": 7.12, "CCSD(T)": 7.14}], "agreement": {"margin": 0.05, "all methods": {"on_each_member's_sign": {"agree": 2, "disagree": 0}, "on_each_pair's_order": {"agree": 0, "disagree": 0, "too_close_to_tell": 1}}, "PBE0-D3(BJ) against ωB97M-V": {"on_each_member's_sign": {"agree": 2, "disagree": 0}, "on_each_pair's_order": {"agree": 1, "disagree": 0}, "mean_difference": 0.16, "mean_absolute_difference_as_percent_of_the_mean_size": 2.3, "mean_absolute_difference_in_changes_between_members_as_percent_of_their_mean_size": 0.0}, "r²SCAN-D4 against ωB97M-V": {"on_each_member's_sign": {"agree": 2, "disagree": 0}, "on_each_pair's_order": {"agree": 0, "disagree": 0, "too_close_to_tell": 1}, "mean_difference": 0.25, "mean_absolute_difference_as_percent_of_the_mean_size": 3.6, "mean_absolute_difference_in_changes_between_members_as_percent_of_their_mean_size": 54.5}, "B2GP-PLYP-D3(BJ) against ωB97M-V": {"on_each_member's_sign": {"agree": 2, "disagree": 0}, "on_each_pair's_order": {"agree": 1, "disagree": 0}, "mean_difference": 0.085, "mean_absolute_difference_as_percent_of_the_mean_size": 1.2, "mean_absolute_difference_in_changes_between_members_as_percent_of_their_mean_size": 9.1}, "CCSD(T) against ωB97M-V": {"on_each_member's_sign": {"agree": 2, "disagree": 0}, "on_each_pair's_order": {"agree": 1, "disagree": 0}, "mean_difference": 0.095, "mean_absolute_difference_as_percent_of_the_mean_size": 1.4, "mean_absolute_difference_in_changes_between_members_as_percent_of_their_mean_size": 9.1}}}, {"quantity": "the adiabatic ionisation energy, in eV", "methods_and_checks": ["Single points in PySCF, in a triple-zeta basis with diffuse functions (quadruple zeta for CCSD(T)), on ωB97X-D3(BJ) structures, with a shared spin–orbit shift and, unless the value is vertical, zero-point energy. A member may never have been made. Each ion has the lowest form that any start reached. Other isomers weren't searched for, and may lie lower. The check that follows covers only the members that are marked as within it. On 23 measured adiabatic ionisation energies of transition metals' compounds (small oxides, carbonyls, Cp compounds and three monofluorides), ωB97M-V is off by a mean of 0.22 eV (2.9%), which passes the limit of 5% that was set beforehand, as do its trends."], "members": [{"member": "ZrH2", "ωB97M-V": 6.87, "PBE0-D3(BJ)": 7.03, "r²SCAN-D4": 7.15, "B2GP-PLYP-D3(BJ)": 6.96, "CCSD(T)": 6.97}, {"member": "ZrHF", "ωB97M-V": 6.94, "PBE0-D3(BJ)": 7.08, "r²SCAN-D4": 7.13, "B2GP-PLYP-D3(BJ)": 7.02, "CCSD(T)": 7.04}], "agreement": {"margin": 0.05, "all methods": {"on_each_member's_sign": {"agree": 2, "disagree": 0}, "on_each_pair's_order": {"agree": 0, "disagree": 0, "too_close_to_tell": 1}}, "PBE0-D3(BJ) against ωB97M-V": {"on_each_member's_sign": {"agree": 2, "disagree": 0}, "on_each_pair's_order": {"agree": 0, "disagree": 0, "too_close_to_tell": 1}, "mean_difference": 0.15, "mean_absolute_difference_as_percent_of_the_mean_size": 2.2, "mean_absolute_difference_in_changes_between_members_as_percent_of_their_mean_size": 28.6}, "r²SCAN-D4 against ωB97M-V": {"on_each_member's_sign": {"agree": 2, "disagree": 0}, "on_each_pair's_order": {"agree": 0, "disagree": 0, "too_close_to_tell": 1}, "mean_difference": 0.235, "mean_absolute_difference_as_percent_of_the_mean_size": 3.4, "mean_absolute_difference_in_changes_between_members_as_percent_of_their_mean_size": 128.6}, "B2GP-PLYP-D3(BJ) against ωB97M-V": {"on_each_member's_sign": {"agree": 2, "disagree": 0}, "on_each_pair's_order": {"agree": 1, "disagree": 0}, "mean_difference": 0.085, "mean_absolute_difference_as_percent_of_the_mean_size": 1.2, "mean_absolute_difference_in_changes_between_members_as_percent_of_their_mean_size": 14.3}, "CCSD(T) against ωB97M-V": {"on_each_member's_sign": {"agree": 2, "disagree": 0}, "on_each_pair's_order": {"agree": 1, "disagree": 0}, "mean_difference": 0.1, "mean_absolute_difference_as_percent_of_the_mean_size": 1.4, "mean_absolute_difference_in_changes_between_members_as_percent_of_their_mean_size": 0.0}}}, {"quantity": "the adiabatic electron affinity, in eV", "methods_and_checks": ["Single points in PySCF, in a triple-zeta basis with diffuse functions (quadruple zeta for CCSD(T)), on ωB97X-D3(BJ) structures, with a shared spin–orbit shift and, unless the value is vertical, zero-point energy. A member may never have been made. Each ion has the lowest form that any start reached. Other isomers weren't searched for, and may lie lower. The check that follows covers only the members that are marked as within it. On 36 measured adiabatic electron affinities of transition metals' compounds (mostly oxides and carbonyls, with only two halides), ωB97M-V is off by a mean of 0.20 eV (9.8%), which passes the limit of 12% that was set beforehand, as do its trends."], "members": [{"member": "ZrH2", "note": "It's within the check. In the reference determinant of B2GP-PLYP-D3(BJ), ZrH2⁻ is a mixture of spins (⟨S²⟩ is 1.32, against 0.75 for a pure doublet), which makes B2GP-PLYP-D3(BJ) less sure.", "ωB97M-V": 0.7, "PBE0-D3(BJ)": 0.61, "r²SCAN-D4": 0.63, "B2GP-PLYP-D3(BJ)": 0.58, "CCSD(T)": 0.86}, {"member": "ZrHF", "note": "In the reference determinant of CCSD(T), ZrHF⁻ is a mixture of spins (⟨S²⟩ is 0.93, against 0.75 for a pure doublet), which makes CCSD(T) and B2GP-PLYP-D3(BJ) less sure.", "ωB97M-V": 0.84, "PBE0-D3(BJ)": 0.75, "r²SCAN-D4": 0.75, "B2GP-PLYP-D3(BJ)": 0.74, "CCSD(T)": 0.99}], "agreement": {"margin": 0.05, "all methods": {"on_each_member's_sign": {"agree": 2, "disagree": 0}, "on_each_pair's_order": {"agree": 1, "disagree": 0}}, "PBE0-D3(BJ) against ωB97M-V": {"on_each_member's_sign": {"agree": 2, "disagree": 0}, "on_each_pair's_order": {"agree": 1, "disagree": 0}, "mean_difference": -0.09, "mean_absolute_difference_as_percent_of_the_mean_size": 11.7, "mean_absolute_difference_in_changes_between_members_as_percent_of_their_mean_size": 0.0}, "r²SCAN-D4 against ωB97M-V": {"on_each_member's_sign": {"agree": 2, "disagree": 0}, "on_each_pair's_order": {"agree": 1, "disagree": 0}, "mean_difference": -0.08, "mean_absolute_difference_as_percent_of_the_mean_size": 10.4, "mean_absolute_difference_in_changes_between_members_as_percent_of_their_mean_size": 14.3}, "B2GP-PLYP-D3(BJ) against ωB97M-V": {"on_each_member's_sign": {"agree": 2, "disagree": 0}, "on_each_pair's_order": {"agree": 1, "disagree": 0}, "mean_difference": -0.11, "mean_absolute_difference_as_percent_of_the_mean_size": 14.3, "mean_absolute_difference_in_changes_between_members_as_percent_of_their_mean_size": 14.3}, "CCSD(T) against ωB97M-V": {"on_each_member's_sign": {"agree": 2, "disagree": 0}, "on_each_pair's_order": {"agree": 1, "disagree": 0}, "mean_difference": 0.155, "mean_absolute_difference_as_percent_of_the_mean_size": 20.1, "mean_absolute_difference_in_changes_between_members_as_percent_of_their_mean_size": 7.1}}}, {"quantity": "the peak of the total cross section for ionisation by electrons, in Å²", "methods_and_checks": ["The binary-encounter-Bethe (BEB) model, on PySCF's Hartree–Fock orbitals with its threshold moved to DFT's ionisation energy, or on G₀W₀'s levels from ωB97X-D3(BJ). Both have core potentials beyond Ne. On 1 measured peak cross section of a transition metal's compound, BEB on Hartree–Fock's levels is off by 0.30 Å² (2.0%), but that is too few to judge."], "members": [{"member": "ZrH2", "BEB on Hartree–Fock's levels": 7.0, "BEB on G₀W₀'s levels": 7.71}, {"member": "ZrHF", "BEB on Hartree–Fock's levels": 6.48, "BEB on G₀W₀'s levels": 7.46}], "agreement": {"BEB on G₀W₀'s levels against BEB on Hartree–Fock's levels": {"on_each_member's_sign": {"agree": 2, "disagree": 0}, "on_each_pair's_order": {"agree": 1, "disagree": 0}, "mean_difference": 0.845, "mean_absolute_difference_as_percent_of_the_mean_size": 12.5, "mean_absolute_difference_in_changes_between_members_as_percent_of_their_mean_size": 51.9}}}, {"quantity": "the mean static electronic polarisability, in Å³", "methods_and_checks": ["ωB97M-V without its VV10 term, in PySCF, with all electrons in x2c-TZVPPall and diffuse functions. The polarisability is the electronic part alone, from the dipole in small static fields. The check that follows covers only the members that are marked as within it. On 16 measured polarisabilities (of hydrides, halides, three metallocenes and OsO4), ωB97M-V is off by a mean of 0.31 Å³ (3.6%), which passes the limit of 6% that was set beforehand, as do its trends."], "members": [{"member": "ZrH2", "ωB97M-V": 12.6}, {"member": "ZrHF", "ωB97M-V": 12.4}]}]}